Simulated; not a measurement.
{"material": "amorphous SnO₂", "defect": "As in place of Sn", "method": "These results are calculated by density functional theory, in the hybrid HSE06 unless a key names another functional. The film is modelled by 6 periodic cells, with no surface, which were chosen from 8 for a low energy and a wide gap. First the learned potential PET-MAD-S 1.6 quenched them from the melt at about 60 K/ps, with springs to keep hot anions from pairing. r²SCAN then aged each by keeping whichever of over 100 local disturbances lowered it, and r²SCAN+rVV10 relaxed it to zero stress. Plain r²SCAN then relaxed its atoms once more. Each site is a random Sn atom of a cell. The film only relaxes about the defect, and isn't melted or annealed with it, so an impurity that was there during growth may be bonded otherwise. Our plane-wave PAW DFT code relaxed each charge at fixed volume and spin, first in r²SCAN (500 eV) from distorted starts and from the neighbouring charges' structures, and then in HSE06 (450 eV) from the best of those, at the k-point (¼, ¼, ¼), with Γ too for the band edges. Spin–orbit coupling and zero-point motion are left out. Charged cells have Kumagai and Oba's correction, and vertical levels that of Gake et al., both in our own code, with the film's dielectric constants from perturbation theory in r²SCAN, at Γ in one to three of its cells.", "known_error": "In our tests, mostly on vacancies, H and main-group guests in oxides and nitrides, a site's thermodynamic level in HSE06 moved by 0.05 eV in VASP at the same structures (root mean square), by 0.2 in a cell four times as large, and by 0.2 with 60% more starts, which moved a mean of six sites by 0.1. Most hardly moved, and a few by 1 eV or more. Those starts moved HSE06's vertical levels by 0.4 eV, and formation energies in both HSE06 and r²SCAN by 0.2, apart from two sites in Si₃N₄. Where we compared them, HSE06's gaps of such cells lay from about 1.5 eV under measured ones (SiO₂ and AlN) to about 1 over (Nb₂O₅), so whether a level near an edge is in a real film's gap isn't settled.", "check_against_measurements": "In HSE06, eleven vertical levels in amorphous oxides were 0.9 eV from measured absorption, photoemission and detrapping energies (root mean square), which misses our bar of 0.6, though an absorption also has the attraction that these leave out. The error in a change was 1.2 eV, against 2.1 for predicting none. HSE06's thermodynamic levels in two silicate glasses failed against redox potentials in melts: under 80% of pairs were in order, and changes were worse than predicting none. A melt compensates each charge and these cells don't, and the errors follow the defect's charge, by about 1 eV for each unit.", "definitions": "A level is the Fermi level at which two relaxed charges are equal in energy, whatever barrier lies between them. A vertical level keeps the atoms of its first charge, and has no attraction between electron and hole. Each method's edges are its own highest filled and lowest empty levels of the same cell with nothing added. They can be tail states, and they and the film's own traps can lie on the miscoordinated atoms that a fast quench leaves. U is the level at which a charge gains an electron less that at which it loses one. It is given only at sites where every carrier is on or beside the defect, and the spin on the As changes in both steps with no bond between anions made or broken, so its mean needn't be the difference of the mean levels. A carrier counts as spread if under about half of it lies in a sphere of 15 atoms' volume. So small a cell can't hold a shallow, hydrogen-like state. A state with no unpaired electron is spin-restricted. Each method has its own state of each charge, which is the lowest that it found, except that one with a spread carrier has to be 0.7 eV lower to count, and one with a carrier trapped elsewhere 0.5 eV. Charges that weren't tried can be lower, as the film itself can trap further carriers. A bond is any contact within 0.45 Å of the covalent radii's sum that no third atom bridges at over 80°. Formation energies have the Fermi level at the method's own valence edge, and exchange atoms with black As and grey Sn. They leave out what the glass itself gained, where undoing the defect shows a gain. If the As held all the change, its formal valence would be the charge plus 4.", "charges_tried": ["+1", "0", "−1"], "sites": 6, "levels": [{"charges": "+1/0", "above_valence_edge_in_hse06_ev": {"mean": 3.3, "standard_deviation": 0.21, "sites": 5}, "below_conduction_edge_in_hse06_ev": {"mean": -0.97, "standard_deviation": 0.26, "sites": 5}, "above_valence_edge_by_site_in_hse06_ev": [2.98, 3.38, 3.54, null, 3.35, 3.26], "above_valence_edge_in_r2scan_ev": {"mean": 2.23, "standard_deviation": 0.14, "sites": 5}, "notes_on_hse06": ["At 5 of the 6 sites it lies above the conduction edge, so charge 0 is at best metastable.", "At 1 of the 6 sites there is no value, as a carrier is spread over the cell at charge 0."]}, {"charges": "0/−1", "above_valence_edge_in_hse06_ev": {"mean": 2.12, "standard_deviation": 0.38, "sites": 5}, "below_conduction_edge_in_hse06_ev": {"mean": 0.21, "standard_deviation": 0.38, "sites": 5}, "above_valence_edge_by_site_in_hse06_ev": [2.37, 2.29, 2.21, null, 1.44, 2.29], "above_valence_edge_in_r2scan_ev": {"mean": 1.29, "standard_deviation": 0.37, "sites": 5}, "notes_on_hse06": ["At 4 of the 6 sites neither charge is the lowest anywhere in the gap.", "At 1 of the 6 sites it lies above the conduction edge, so charge −1 is at best metastable.", "At 1 of the 6 sites there is no value, as a carrier is spread over the cell at charge 0."]}, {"charges": "+1/−1", "above_valence_edge_in_hse06_ev": {"mean": 2.72, "standard_deviation": 0.17, "sites": 6}, "below_conduction_edge_in_hse06_ev": {"mean": -0.41, "standard_deviation": 0.21, "sites": 6}, "above_valence_edge_by_site_in_hse06_ev": [2.67, 2.84, 2.87, 2.76, 2.39, 2.78], "above_valence_edge_in_r2scan_ev": {"mean": 1.78, "standard_deviation": 0.17, "sites": 6}, "notes_on_hse06": ["At all 6 sites it lies above the conduction edge, so charge −1 is at best metastable."]}], "vertical_levels": [{"from_charge": "0", "to_charge": "+1", "above_valence_edge_in_hse06_ev": {"mean": 0.92, "standard_deviation": 0.26, "sites": 5}, "below_conduction_edge_in_hse06_ev": {"mean": 1.41, "standard_deviation": 0.22, "sites": 5}, "above_valence_edge_by_site_in_hse06_ev": [1.17, 0.83, 1.17, null, 0.54, 0.87], "notes_on_hse06": ["At 1 of the 6 sites there is no value, as a carrier lay away from the defect, the orbital nearest the gap wasn't the defect's, the changed state wasn't found on it, or a calculation failed. The mean leaves such sites out."]}, {"from_charge": "0", "to_charge": "−1", "above_valence_edge_in_hse06_ev": {"mean": 2.88, "sites": 1}, "below_conduction_edge_in_hse06_ev": {"mean": -0.58, "sites": 1}, "above_valence_edge_by_site_in_hse06_ev": [null, null, null, null, 2.88, null], "notes_on_hse06": ["At 5 of the 6 sites there is no value, as a carrier lay away from the defect, the orbital nearest the gap wasn't the defect's, the changed state wasn't found on it, or a calculation failed. The mean leaves such sites out.", "At 1 of the 6 sites it lies within the conduction band."]}, {"from_charge": "−1", "to_charge": "0", "above_valence_edge_in_hse06_ev": {"mean": 0.81, "standard_deviation": 0.38, "sites": 6}, "below_conduction_edge_in_hse06_ev": {"mean": 1.5, "standard_deviation": 0.36, "sites": 6}, "above_valence_edge_by_site_in_hse06_ev": [1.21, 0.91, 0.88, 0.67, 0.12, 1.06]}], "u_by_charge_in_hse06_ev": {"0": {"mean": -1.18, "standard_deviation": 0.48, "sites": 5}}, "states_in_hse06": [{"charge": "+1", "sites_where_it_is_the_lowest_of_the_charges_tried_somewhere_in_the_gap": 6, "sites_by_unpaired_electrons": {"0": 6}, "bonds_of_the_added_As": {"O": {"mean_number": 4.7, "mean_length_angstrom": 1.76}}, "formation_energy_in_r2scan_ev": {"mean": 0.22, "standard_deviation": 0.36, "sites": 6}}, {"charge": "0", "sites_by_where_its_carriers_lie": {"on or beside the defect": 5, "some spread over the cell": 1}, "sites_where_it_is_the_lowest_of_the_charges_tried_somewhere_in_the_gap": 0, "sites_by_unpaired_electrons": {"1": 5}, "sites_by_element_with_most_spin": {"As": 5}, "spin_on_the_added_As_where_the_state_has_unpaired_electrons": {"mean": 0.36, "standard_deviation": 0.02, "sites": 5}, "bonds_of_the_added_As": {"O": {"mean_number": 4.4, "mean_length_angstrom": 1.86}}, "formation_energy_in_r2scan_ev": {"mean": 2.4, "standard_deviation": 0.33, "sites": 5}}, {"charge": "−1", "sites_by_where_its_carriers_lie": {"on or beside the defect": 6}, "sites_where_it_is_the_lowest_of_the_charges_tried_somewhere_in_the_gap": 0, "sites_by_unpaired_electrons": {"0": 6}, "bonds_of_the_added_As": {"O": {"mean_number": 3.8, "mean_length_angstrom": 1.92}}, "formation_energy_in_r2scan_ev": {"mean": 3.78, "standard_deviation": 0.33, "sites": 6}}], "film": {"cells": 6, "atoms_in_a_cell": {"O": 70, "Sn": 35}, "atoms_of_all_its_cells_by_number_of_bonds_in_r2scan": {"O": {"2": 32, "3": 369, "4": 19}, "Sn": {"5": 31, "6": 161, "7": 18}}, "density_in_r2scan_rvv10_g_per_cm3": 6.65, "static_dielectric_constant_in_r2scan": 14.85, "electronic_dielectric_constant_in_r2scan": 4.44, "gap_in_hse06_ev": 2.31, "gap_in_r2scan_ev": 1.22, "cells_found_to_trap_one_hole_stably_with_nothing_added_in_hse06": "6 of 6", "level_of_that_hole_above_valence_edge_in_hse06_ev": {"mean": 0.95, "standard_deviation": 0.16, "sites": 6}, "cells_found_to_trap_one_electron_stably_with_nothing_added_in_hse06": "0 of 6"}, "run_times": ["a batch of r²SCAN relaxations in our DFT code, 96 runs (105 atoms): 14 to 707 s each on 16 vCPUs (AMD EPYC).", "a batch of r²SCAN single points in our DFT code, 6 runs (105 atoms): 9 to 14 s each on 16 vCPUs (AMD EPYC).", "a batch of HSE06 relaxations in our DFT code, 34 runs (105 atoms): 78 to 738 s each on 16 vCPUs (AMD EPYC).", "a batch of HSE06 single points in our DFT code, 12 runs (105 atoms): 34 to 503 s each on 16 vCPUs (AMD EPYC)."]}